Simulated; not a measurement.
{"subject": "Si with As on 0.463% of the Si sites (2.3×10²⁰ cm⁻³)", "series": ["Dopants on 0.463% of the Si sites of Si (2.3×10²⁰ cm⁻³)", "As in Si"], "host": {"name": "Si", "space_group": "Fd-3m", "conventional_vectors_ang": {"a": [5.444, 0.0, 0.0], "b": [0.0, 5.444, 0.0], "c": [0.0, 0.0, 5.444]}, "about": "Its lattice was relaxed beforehand in our DFT code, with r²SCAN.", "conduction_edge_at": "0.83 of the way from Γ to X", "valence_edge_at": "Γ"}, "cell": {"about": "One neutral dopant in a periodic cell with the undoped lattice, so the dopants form an ordered array, all of them substitutional, with no pairs, clusters or compensating defects. It doesn't show whether so much can be dissolved, or how much of it would be active in a real sample. In particular, one neutral dopant can't form a negative DX centre by taking another's electron.", "formula": "Si215As", "nearest_dopants_apart_ang": 16.3, "vectors_ang": [[16.333, 0.0, 0.0], [0.0, 16.333, 0.0], [0.0, 0.0, 16.333]]}, "structure": {"method": "r²SCAN in VASP 6.6.1 (our patched build), on a k-mesh of 3×3×3, through Γ, with our own optimiser. PBEsol first relaxed 6 starts with no symmetry in a cell of 64 atoms: the dopant on its site, with its neighbours moved out or in, with a bond broken in either of two ways, and shaken. r²SCAN then relaxed the lowest few there, each with the symmetry that it nearly had, and the best once more with no symmetry and a bond stretched. The lowest, and up to three others that might be lower at this concentration, were then relaxed in this cell. A form with less symmetry is taken only if it's lower by about 0.03 eV. In r²SCAN, a dopant whose valence differs from the replaced atom's began with a moment, and unless one is given lost it, or was lower without it. A hybrid's own relaxation, which wasn't run, might trap a carrier that this leaves free.", "site": "Si site, beside 4 Si", "point_group": "-43m", "keeps_the_site's_symmetry": true, "dopant's_move_ang": 0.0, "bonds_ang": ["Si 2.426", "Si 2.426", "Si 2.426", "Si 2.426"], "the_replaced_atom's_bonds_ang": ["Si 2.357", "Si 2.357", "Si 2.357", "Si 2.357"], "atoms_near_the_dopant_ang": ["As 0.000 0.000 0.000", "Si -1.401 -1.401 -1.401", "Si -1.401 1.401 1.401", "Si 1.401 -1.401 1.401", "Si 1.401 1.401 -1.401", "Si 0.016 2.731 2.731", "Si -0.016 2.731 -2.731", "Si -0.016 -2.731 2.731", "Si 0.016 -2.731 -2.731", "Si 2.731 0.016 2.731", "Si 2.731 -0.016 -2.731", "Si 2.731 2.731 0.016", "Si 2.731 -2.731 -0.016", "Si -2.731 -0.016 2.731", "Si -2.731 0.016 -2.731", "Si -2.731 2.731 -0.016", "Si -2.731 -2.731 0.016"]}, "lattice_strain": {"method": "r²SCAN in VASP 6.6.1 (our patched build): the doped cell's stress, less the undoped cell's and corrected for the plane waves' cutoff and the forces left on its atoms, over the host's stiffness. This is the strain that would free the cell, to first order, averaged over the dopant's orientations. It includes the free carriers' own effect. The bands below are at the undoped lattice, and the gap's further change is the undoped host's under this strain, in r²SCAN.", "known_error": "Against measured lattices, for 17 dopants in Si, Ge, diamond, GaAs, GaSb and two oxides, the median error in the strain over the dopants' density was 0.25 Å³, or 9%, with every sign right, which passed our check. In those oxides, Nb's in SrTiO₃ was 1% too large, and Sn's in In₂O₃ 37% too small. It has no layered host.", "mean_linear_strain_percent": -0.002, "linear_strain_over_the_dopants'_density_ang3": -0.09, "gap's_further_change_eV": 0.0}, "bands": {"method": "Each method is a self-consistent run in VASP 6.6.1 (our patched build) on the structure above, with a Gaussian smearing of 0.08 eV and no spin–orbit coupling. Our own script unfolds its orbitals by projecting them on the host's Bloch states. A doped cell's band edge is where most of the weight of the host's edge state has gone, so the dopant's own states may lie in the gap beyond it. Where the dopant splits degenerate states, an edge or valley is the mean of those that fold onto one k-point of the cell. Changes are from the same cell with no dopant, and an edge's own shift is against the mean potential at the cores of the host's atoms beyond the dopant's neighbours. A share on an atom is that of the weight within all the atoms' spheres. Carriers count as free where over half of their orbital (or 35%, if that gives a whole number of them) lies on the host's few states nearest the edge, or nearly all on its nearest dozen, and the edge itself holds some. Two filled orbitals that share one such state evenly count as one. The plane waves reach 330 eV, with the PAW files As_GW and Si_GW. The undoped host's Fermi surface for that many carriers comes from fine k-meshes of its primitive cell, in the same method, at 0 K, and gives the rigid bands' values. The unfolded band's shift and slope at 2 pairs of k-points then give the values with the dopant, and those with the same carriers in a uniform background in its place. Those points lie away from the array's Bragg planes, on HSE06's surface for the nearest of 0.5, 1, 2 or 3 carriers in the cell. An ordered array also slows an orbital just by mixing in the host's states that it folds nearby, as a random alloy wouldn't. So the slope is divided by that which the same mixture of up to 14 of the nearest would have in the rigid bands. The Fermi level and the edges keep the array's repulsion between those states, except among nearly level ones, whose mean is taken. The optical mass is ne²/ε₀ωp², with ωp unscreened, so a measured plasma edge lies lower by about √ε∞. It has no enhancement by phonons. None of these functionals has the carriers' dynamical screening, which narrows a real doped crystal's gap, and only the hybrid has part of their exchange. The array folds host states near the conduction edge onto each other, and the dopant's self-consistent potential mixes them. The scattering potential is the root-mean-square matrix element between those that first become nearly level, about 0.00 eV from the edge and 0.39 Å⁻¹ apart, times the cell's volume. Where a second band is nearly level at the same wavevector, the mean includes the element with it too, which may be zero by symmetry. In the Born approximation the rate of scattering between them goes as its square. It isn't a mobility, and says nothing of scattering between other states. It's left out where the dopant mixes them strongly with further levels.", "known_error": "The masses missed our check against measured plasma energies: for 10 pairs of host and dopant, HSE06's median error was 32%, and the meta-GGAs' 19 to 34%. In HSE06, Mo in In₂O₃ got no mass, and counts as a miss. P in Ge was within 1%, Sn in In₂O₃ about 10% too light, C in GaAs 45% too heavy, and Nb in SrTiO₃ 65% too light. Two labs' masses for Al in ZnO themselves differ by a factor of 1.8. The rise of the absorption edge, or of the Fermi level over the valence edge, missed our check: for 10 donors in oxides and GaN, HSE06's was always above the measured one, by a median of 0.24 eV, or 82%, and the meta-GGAs' by 0.23 to 0.29 eV. It had the right order in 39 of the 41 pairs of one lab's samples that differ by over 0.05 eV. The gap's narrowing by carriers missed our check: for Si in β-Ga₂O₃ and Zn in GaAs, HSE06 gave only about 12% of that inferred from measurements, and the meta-GGAs about 5%. In our tests on F in ZnO and Al in Si, a cutoff of 620 eV with finer grids moved the meta-GGAs' change of gap, Fermi level and mass by at most 1%. For Al in 54 atoms of Si, a finer k-mesh moved HSE06's by 3%, 1% and under 1%. The array's shape matters. For 147 dopants in two shapes of cell, scaled to one concentration, r²SCAN's change of gap differed by a median of 0.012 eV (28% of it), and for one in ten by over 0.04 eV, or more than its own size. Between two shapes of cell, for 120 donors and acceptors in r²SCAN, the dopant's effect on the Fermi level differed by a median of 0.006 eV (2% of its depth), and for one in ten by over 0.04 eV (9%). Its effect on the mass differed by under 4% of the mass for nine in ten.", "r²SCAN, a meta-GGA": {"k_mesh": "3×3×3, through Γ", "spin": "It was run without spin.", "outcome": "Each dopant gives 1 free electron to the host's conduction band, or 2.3×10²⁰ cm⁻³.", "undoped_gap_eV": 0.779, "gap_change_eV": -0.01, "conduction_edge": {"shift_eV": -0.025, "weight_kept_percent": 98, "on_the_dopant_percent": 1.4}, "valence_edge": {"shift_eV": -0.015, "weight_kept_percent": 99, "on_the_dopant_percent": 0.4}, "free_electrons": {"with_the_dopant": {"fermi_level_above_the_conduction_edge_eV": 0.12, "fermi_level_above_the_valence_edge_eV": 0.889, "optical_mass_in_electron_masses": 0.313, "unscreened_plasma_energy_eV": 1.0}, "undoped_in_a_uniform_background": {"gap_change_eV": -0.002, "fermi_level_above_the_conduction_edge_eV": 0.12, "optical_mass_in_electron_masses": 0.304, "unscreened_plasma_energy_eV": 1.02}, "undoped_with_rigid_bands": {"fermi_level_above_the_conduction_edge_eV": 0.12, "optical_mass_in_electron_masses": 0.304, "unscreened_plasma_energy_eV": 1.02, "states_at_the_fermi_level_per_eV_cm3": 3.1e+21}, "rigid_bands'_change_with_spin_orbit_coupling": {"fermi_level's_depth_eV": 0.0, "optical_mass_percent": 0}}, "band_at_the_fermi_surface": {"slope_over_the_undoped_band's": 0.97, "at_each_pair_of_k_points": [0.97, 0.97], "with_only_the_seven_nearest_put_down_to_the_array": 0.97, "with_the_array's_own_slowing": 0.97, "weight_kept_percent": 96, "on_the_dopant_percent": 3.0, "mostly_in_its_shell": "s", "on_the_replaced_atom_when_undoped_percent": 0.5}, "scattering_potential_for_electrons_eV_ang3": 43.0}, "TASK, a meta-GGA made for band gaps": {"k_mesh": "3×3×3, through Γ", "spin": "It was run without spin.", "outcome": "Each dopant gives 1 free electron to the host's conduction band, or 2.3×10²⁰ cm⁻³.", "undoped_gap_eV": 1.024, "gap_change_eV": -0.014, "conduction_edge": {"shift_eV": -0.03, "weight_kept_percent": 97, "on_the_dopant_percent": 1.6}, "valence_edge": {"shift_eV": -0.016, "weight_kept_percent": 99, "on_the_dopant_percent": 0.4}, "free_electrons": {"with_the_dopant": {"fermi_level_above_the_conduction_edge_eV": 0.124, "fermi_level_above_the_valence_edge_eV": 1.134, "optical_mass_in_electron_masses": 0.306, "unscreened_plasma_energy_eV": 1.02}, "undoped_in_a_uniform_background": {"gap_change_eV": -0.005, "fermi_level_above_the_conduction_edge_eV": 0.123, "optical_mass_in_electron_masses": 0.291, "unscreened_plasma_energy_eV": 1.04}, "undoped_with_rigid_bands": {"fermi_level_above_the_conduction_edge_eV": 0.123, "optical_mass_in_electron_masses": 0.291, "unscreened_plasma_energy_eV": 1.04, "states_at_the_fermi_level_per_eV_cm3": 3e+21}}, "band_at_the_fermi_surface": {"slope_over_the_undoped_band's": 0.95, "at_each_pair_of_k_points": [0.95, 0.95], "with_only_the_seven_nearest_put_down_to_the_array": 0.95, "with_the_array's_own_slowing": 0.95, "weight_kept_percent": 95, "on_the_dopant_percent": 2.7, "mostly_in_its_shell": "s", "on_the_replaced_atom_when_undoped_percent": 0.5}, "scattering_potential_for_electrons_eV_ang3": 58.0}, "LAK, a meta-GGA made for gaps and bonding": {"k_mesh": "3×3×3, through Γ", "spin": "It was run without spin.", "outcome": "Each dopant gives 1 free electron to the host's conduction band, or 2.3×10²⁰ cm⁻³.", "undoped_gap_eV": 1.137, "gap_change_eV": -0.012, "conduction_edge": {"shift_eV": -0.028, "weight_kept_percent": 97, "on_the_dopant_percent": 1.7}, "valence_edge": {"shift_eV": -0.015, "weight_kept_percent": 99, "on_the_dopant_percent": 0.4}, "free_electrons": {"with_the_dopant": {"fermi_level_above_the_conduction_edge_eV": 0.116, "fermi_level_above_the_valence_edge_eV": 1.241, "optical_mass_in_electron_masses": 0.331, "unscreened_plasma_energy_eV": 0.978}, "undoped_in_a_uniform_background": {"gap_change_eV": -0.001, "fermi_level_above_the_conduction_edge_eV": 0.115, "optical_mass_in_electron_masses": 0.314, "unscreened_plasma_energy_eV": 1.0}, "undoped_with_rigid_bands": {"fermi_level_above_the_conduction_edge_eV": 0.115, "optical_mass_in_electron_masses": 0.314, "unscreened_plasma_energy_eV": 1.0, "states_at_the_fermi_level_per_eV_cm3": 3.2e+21}}, "band_at_the_fermi_surface": {"slope_over_the_undoped_band's": 0.95, "at_each_pair_of_k_points": [0.95, 0.94], "with_only_the_seven_nearest_put_down_to_the_array": 0.95, "with_the_array's_own_slowing": 0.95, "weight_kept_percent": 95, "on_the_dopant_percent": 2.9, "mostly_in_its_shell": "s", "on_the_replaced_atom_when_undoped_percent": 0.5}, "scattering_potential_for_electrons_eV_ang3": 48.0}, "no_result": {"HSE06": "It wasn't run in this cell."}, "agreement": "The methods agree on the number of free carriers. At the undoped lattice the gap changes by no more than 0.01 eV in r²SCAN, and narrows in TASK and LAK. Against the rigid bands', the optical mass changes by no more than 8% in r²SCAN, TASK and LAK."}, "run_times": ["PBEsol relaxation of a doped cell in VASP, 6 runs (64 atoms): 172 to 316 s each on 8 vCPUs (AMD EPYC, Intel Xeon).", "r²SCAN relaxation of a doped cell in VASP (64 atoms): 410 s on 16 vCPUs (Intel Xeon).", "r²SCAN relaxation of a doped cell in VASP, 2 runs (64 to 216 atoms): 964 to 2,180 s each on 32 vCPUs (AMD EPYC).", "r²SCAN bands of the doped cell in VASP (216 atoms): 1,576 s on 32 vCPUs (AMD EPYC).", "r²SCAN bands of the undoped cell in VASP (216 atoms): 1,286 s on 32 vCPUs (Intel Xeon).", "r²SCAN bands of the undoped cell with carriers in a uniform background in VASP (216 atoms): 1,597 s on 32 vCPUs (AMD EPYC).", "TASK bands of the doped cell in VASP (216 atoms): 2,606 s on 32 vCPUs (AMD EPYC).", "TASK bands of the undoped cell in VASP (216 atoms): 2,883 s on 32 vCPUs (AMD EPYC).", "TASK bands of the undoped cell with carriers in a uniform background in VASP (216 atoms): 5,217 s on 32 vCPUs (AMD EPYC).", "LAK bands of the doped cell in VASP (216 atoms): 1,432 s on 32 vCPUs (AMD EPYC).", "LAK bands of the undoped cell in VASP (216 atoms): 2,364 s on 32 vCPUs (AMD EPYC).", "LAK bands of the undoped cell with carriers in a uniform background in VASP (216 atoms): 1,607 s on 32 vCPUs (Intel Xeon).", "r²SCAN stress of the doped cell in VASP (216 atoms): 1,654 s on 32 vCPUs (AMD EPYC).", "r²SCAN stress of the undoped cell in VASP (216 atoms): 1,795 s on 32 vCPUs (AMD EPYC)."]}